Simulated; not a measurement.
{"step": "SiH2CH3* → CH3* + SiH2*", "face": "TiSi(210)", "about": "Part of a network of reactions for the thermal atomic layer deposition of TiSi on itself. The slab was cut from the crystal at rev-vdW-DF2's lattice (a = 6.520, b = 3.632, c = 4.994 Å), and is 8.2 Å thick, with its lowest 56% of atoms held and Si outermost. In rev-vdW-DF2 it had the lowest surface energy of 38 endings of 9 low-index faces that aren't polar, each in its smallest cell, at chemical potentials midway between those of the film's equilibria with its two neighbouring solids. In rev-vdW-DF2's tests of this slab with Cl, CO and an adatom, a finer k-mesh than the energies' moved an energy of adsorption by up to 0.005 eV (0.3%), a wider cell (where the site was the same) by 0.006 eV (0.4%), and more held layers by 0.03 eV (1.6%), where the percentages are of those energies' mean size.", "method": "Plane-wave PAW DFT in our DFT code. rev-vdW-DF2 made the structures and vibrations, from starts that learned potentials proposed, and r²SCAN+rVV10, optB88-vdW and RPBE are single points on those structures. optB88-vdW is close kin to rev-vdW-DF2, so their agreement shows little, and RPBE has no dispersion, so it binds large fragments too weakly. A star marks what is adsorbed. Each fragment is alone in its cell on a clean face, where a film that grows is crowded and rough. Energies are electronic, with no zero-point energy unless they say so. The slab is Ti32Si32, with its lowest 36 atoms held, in a cell of 0.97 nm² by 25 Å, with a dipole correction. Its k-mesh is 2×2 shifted for structures and 3×3 shifted for energies, which are extrapolated from a Gaussian smearing of 0.2 eV. Each energy had a search for lower electronic states. rev-vdW-DF2's also tested for a magnet, and the other methods have spin only where it found one. Wavenumbers are with the slab held still, so by the reduced mass the stretch of a bond to one of its atoms is too low, by up to about half where that atom is much the lighter. Reactants and products are each at their lowest found, and apart, from runs that aren't among those timed here. Atoms count as bonded within 1.22 times the sum of their covalent radii plus 0.1 Å, and hollows of different stacking aren't told apart.", "search": "The learned potential PET-MAD began 18 scans and 40 guesses with the bonds half made, and refined the lowest, which it also tried at 24 other places. Another learned potential climbed from 32 copies of the lowest tops. DFT tried 4 of the lowest paths, and a lower one may exist. Moves between sites and conformers are taken to be faster than the step. One calculator jumped between all these structures, which is the likely cause of any warning on its trajectory's energy.", "known_errors": ["Against 15 barriers of small molecules on Ru, Rh, Ir and NiAl, derived from measurements (three are those of functionals that match molecular beams, one of them RPBE), the mean absolute error was 0.41 eV (46% of the mean size) in rev-vdW-DF2, 0.50 (55%) in r²SCAN+rVV10, 0.35 (39%) in optB88-vdW and 0.16 (18%) in RPBE. On average rev-vdW-DF2 put the 7 from the gas 0.56 eV (77%) too low, the 5 splittings on the surface 0.29 eV (31%) too low and the 3 recombinations 0.28 eV (22%) too high. In rev-vdW-DF2, 29 differences between them of over 0.2 eV (0.87 on average) were 58% off, and 86% had the right sign. So rev-vdW-DF2 missed our pass mark (0.2 eV and 25%, with differences under 50% off and 85% right in sign). RPBE met it. Trends between faces are barely tested. No measured case had a halogen, a precursor or a large ligand, or was on Mo or a silicide.", "A random 162 steps were searched again on PET-MAD alone, about three times as hard and from another seed. In rev-vdW-DF2 its top was over 0.1 eV lower (about 14% of a typical barrier) in 24, and that much higher in 11. Only 10 of the lower ones were converged saddles that lead to the products, and those were at most 0.5 eV lower.", "As a test of the program alone, VASP made r²SCAN+rVV10 single points on the same structures for 1099 steps of smaller fragments without spin. Its barriers differed from our DFT code's by a mean 0.004 eV (0.6% of their mean size), and by at most 0.03."], "outcome": "The top is a saddle that was converged on DFT's forces, with a negative curvature along its mode. DFT relaxations from its two sides gave the structures before and after it. Those could stop at 0.05 eV/Å, so either may be a shelf and no true minimum.", "top_above_the_reactants_eV": {"rev-vdW-DF2": 1.29, "r²SCAN+rVV10": 1.44, "optB88-vdW": 1.25, "RPBE": 1.45, "range": "0.20 eV, 15% of their mean size (0.19 eV without RPBE)"}, "reaction_energy_eV": {"rev-vdW-DF2": 0.59, "r²SCAN+rVV10": 0.67, "optB88-vdW": 0.63, "RPBE": 0.86, "range": "0.27 eV, 39% of their mean size (0.08 eV without RPBE)", "signs": "agree"}, "rates": {"about": "By transition-state theory, at kT/h over the highest in free energy of the top and the two sides, with no tunnelling, diffusion or count of equivalent paths. Where two fragments meet, a constant is per site, and is to be multiplied by both coverages. The adsorbate's atoms vibrate harmonically on a rigid slab, with imaginary modes and those under 50 cm⁻¹ raised to that, which understates the entropy of what is loosely bound.", "°C": [200, 300, 400], "forward": {"rev-vdW-DF2_zero_point_change_to_the_top_eV": -0.09, "rev-vdW-DF2_prefactor_over_the_top_at_300_°C_per_s": "4.2e+12", "log10_rate_constant_per_s": {"rev-vdW-DF2": [-0.2, 2.1, 3.7], "r²SCAN+rVV10": [-1.8, 0.7, 2.6], "optB88-vdW": [0.1, 2.4, 4.0], "RPBE": [-1.9, 0.7, 2.5], "range": [2.0, 1.7, 1.5], "range_without_RPBE": [1.9, 1.7, 1.4]}}, "backward": {"rev-vdW-DF2_zero_point_change_to_the_top_eV": -0.04, "rev-vdW-DF2_prefactor_over_the_top_at_300_°C_per_s": "1.9e+13", "log10_rate_constant_per_s": {"rev-vdW-DF2": [6.3, 7.6, 8.5], "r²SCAN+rVV10": [5.5, 6.9, 7.9], "optB88-vdW": [7.0, 8.1, 9.0], "RPBE": [7.4, 8.5, 9.2], "range": [1.9, 1.6, 1.3], "range_without_RPBE": [1.5, 1.2, 1.1]}}}, "in_rev-vdW-DF2": {"apart": {"SiH2CH3*": "Si to 1 Si and 2 Ti; H to 1 Ti (×2)", "CH3*": "C to 1 Si and 2 Ti; H to 1 Ti", "SiH2*": "Si to 1 Si and 2 Ti; H to 1 Ti"}, "along_the_path": {"before": {"eV_against_the_top_on_the_structures_mesh": -0.95, "parting_C1–Si5_Å": 1.9, "bonded": "Si to 1 Si and 2 Ti; H to 1 Ti"}, "top": {"eV_against_the_top_on_the_structures_mesh": 0.0, "parting_C1–Si5_Å": 2.84, "bonded": "C to 1 Ti; Si to 1 Si and 2 Ti; H to 1 Ti"}, "after": {"eV_against_the_top_on_the_structures_mesh": -0.27, "parting_C1–Si5_Å": 3.99, "bonded": "C to 1 Ti; Si to 1 Si and 2 Ti; H to 1 Ti"}}, "at_the_top": {"bonds_to_the_slab_Å": {"C1–Ti(s)": [2.17], "Si5–Ti(s)": [2.42, 2.73], "Si5–Si(s)": [2.73], "H6–Ti(s)": [1.97]}, "own_bonds_Å": {"C1–H2": 1.1, "C1–H3": 1.13, "C1–H4": 1.1, "Si5–H6": 1.61, "Si5–H7": 1.5}, "bader_charge_e": -0.74, "bader_charges_e": {"C1": -0.46, "H2": 0.01, "H3": -0.03, "H4": 0.01, "Si5": 0.99, "H6": -0.66, "H7": -0.61}, "work_function_eV": {"clean": 4.59, "with_it": 4.53}, "d_band_centre_of_the_bonded_atoms_when_clean_eV": 1.03, "largest_move_of_a_slab_atom_Å": 0.36, "wavenumbers_cm-1": "118i 105 143 177 265 303 360 431 502 522 546 639 1124 1201 1317 1390 1558 2082 2711 2980 3037", "structure_Å": "C1 0.00 0.00 2.06; H2 -0.91 0.16 2.65; H3 0.07 -1.12 1.92; H4 0.88 0.32 2.64; Si5 -0.14 2.73 1.30; H6 -1.66 3.23 1.49; H7 0.16 2.72 2.77; Ti(s) 0.28 -0.22 -0.08; Si(s) -1.44 1.65 -0.84; Ti(s) 0.92 2.82 -0.87; Ti(s) -1.93 4.07 -0.28"}}, "run_times": ["a search for a fragment's poses with the learned potential PET-MAD (71 atoms): 215 s on 16 vCPUs (Intel Xeon).", "a search for a step's saddles with the learned potential PET-MAD (71 atoms): 587 s on 16 vCPUs (Intel Xeon).", "rev-vdW-DF2 search for a saddle and its ends in our DFT code, with the learned potential PET-MAD choosing the steps, 2 runs (71 atoms): 473 to 626 s each on 16 vCPUs (AMD EPYC).", "rev-vdW-DF2 relaxation of a slab in our DFT code (64 atoms): 52 s on 16 vCPUs (Intel Xeon).", "rev-vdW-DF2 single point on a slab in our DFT code, with a search for lower electronic states, 3 runs (64 to 71 atoms): 60 to 255 s each on 16 vCPUs (AMD EPYC, Intel Xeon).", "r²SCAN+rVV10 single point on a slab in our DFT code, with a search for lower electronic states, 2 runs (64 to 71 atoms): 323 to 346 s each on 16 vCPUs (Intel Xeon).", "optB88-vdW single point on a slab in our DFT code, with a search for lower electronic states, 2 runs (64 to 71 atoms): 69 to 72 s each on 16 vCPUs (Intel Xeon).", "RPBE single point on a slab in our DFT code, with a search for lower electronic states, 2 runs (64 to 71 atoms): 32 to 56 s each on 16 vCPUs (Intel Xeon).", "searches for saddles and their ends with a learned potential, and not DFT (71 atoms): 23 s on one shared H100.", "rev-vdW-DF2 force constants of an adsorbate by finite differences in our DFT code, 2 runs (71 atoms): 145 to 418 s each on 16 vCPUs (AMD EPYC, Intel Xeon)."]}